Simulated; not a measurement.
{"formula": "La2Rh5Cu5", "space_group": "Pmmm", "property": "optical response and colour of a metal", "method": {"name": "r²SCAN", "program": "dft", "known_error": "In our tests on 21 metals, its reflectance near 633 nm missed the measured one by 4 percentage points in the median, but by 19 to 28 in copper, TiN and AuAl₂, and in an earlier test by 38 in VN."}, "notes": ["The spectrum is that of independent particles, without local fields or spin–orbit coupling. The free electrons' damping isn't calculated, but taken as 0.1 eV. The transitions between bands are smeared by 0.1 eV, and their lifetimes, which would smooth peaks and dips, are left out.", "A reflectance is a flat surface's at normal incidence, and the colour is that of its mirror reflection in daylight. They and ε are means over polarisations. The film is free-standing and has that mean ε, and the sunlight is AM1.5G. The sphere is far smaller than the wavelength, and a value for a range is a mean over photon energy.", "r²SCAN puts the filled d bands of Cu too high, so any transitions from them begin too low, in a true metal by some tenths of an eV. r²SCAN misplaces the f levels of La, so the transitions from or to them are unreliable.", "The lowest plasmon is taken as the first energy at which ε₁ rises through zero with an ε₂ under 2, or under 5 if that zero is sharp. The strongest peak of energy loss can lie far higher. Over 8 eV ε₁ often grazes zero, so the plasmon can be many eV wide, and another zero could have counted. Its energy hasn't been tested against measurement."], "structure": {"cell": {"a": 4.039, "b": 5.366, "c": 9.004}, "sites": [["La", "1a", 0, 0, 0], ["La", "1g", 0, 0.5, 0.5], ["Rh", "1d", 0.5, 0, 0.5], ["Rh", "4v", 0.5, 0.2523, 0.246], ["Cu", "1f", 0.5, 0.5, 0], ["Cu", "2q", 0, 0, 0.3326], ["Cu", "2r", 0, 0.5, 0.1635]], "relaxed_in": "r²SCAN", "starting_structure": "a calculated one from the Alexandria database"}, "values": {"unscreened_plasma_energy_of_free_electrons_eV": 3.36, "least_unscreened_plasma_energy_over_polarisations_eV": 2.27, "polarisation_of_plasmon_and_onset": "along a", "lowest_plasmon_eV": 8.82, "interband_onset_eV": null, "reflectance_percent": {"450 nm": 56, "550 nm": 61, "633 nm": 64, "650 nm": 65}, "permittivity_at_633_nm": {"ε1": -8.5, "ε2": 24}, "interband_ε2": {"0.5 eV": 75, "0.75 eV": 53, "1 eV": 45, "1.25 eV": 45, "1.5 eV": 33, "2 eV": 23, "3 eV": 13, "5 eV": 6.4}, "plasmonic_quality_−ε1/ε2_at_633_nm": 0.35, "colour_CIELAB": {"L*": 83, "a*": 0, "b*": 5, "C*": 5}, "sunlight_absorbed_by_an_opaque_piece_percent": 36, "daylight_through_a_10_nm_film_percent": 21, "width_of_hyperbolic_range_eV": 0.0, "absorption_of_a_small_sphere_in_water_um2_per_um3": {"400 to 700 nm": 16, "700 to 1350 nm": 3.8}, "mean_interband_ε2_from_800_to_2500_nm": 48}, "ground_state": {"method": "r²SCAN", "program": "dft", "energy_above_hull_meV_per_atom": 9, "magnetic_order": "none"}, "notes_on_the_results": {"notes": ["The free electrons' plasma energy is 3.36 eV (3.8 along a, 3.8 along b and 2.3 along c). The plasmon is given for light polarised along a, where the crystal conducts best. With the transitions between bands, the lowest plasmon lies at 8.82 eV, where that polarisation's ε₁ rises through zero and ε₂, with the free electrons' part, is 1.7.", "For light polarised along a, the ε₂ of the transitions between bands is already over 1 at 0.3 eV, the lowest energy that is looked at, so no onset is given. A clear window, in which it stays under 1 just above the plasmon, is looked for only where the plasmon lies under 5 eV.", "At 633 nm, depending on the polarisation, it reflects 69% along a, 62% along b and 61% along c, a contrast of 9 points by the unrounded values.", "The absorption of a small sphere of it in water has no strong, clear peak between 0.5 and 5 eV, but rises to 83 μm² per μm³ by 5 eV. The sphere's plasmon needs ε₁ near −3.5 and a small ε₂.", "From 0.82 eV to 1.63 eV, ε₁ is negative for one polarisation and positive for another, and that is the widest of several such stretches. But to count as hyperbolic it has to be larger in size than ε₂ in both, and no such range is 0.05 eV wide. Within that stretch it comes nearest at 1.08 eV, where ε is −12 + 46i along a, 1.1 + 52i along b and 11 + 39i along c."]}, "run_times": {"this_property": ["r²SCAN single point with independent-particle optics (12 atoms, 288 k-points, 144-point k-mesh for the optics, 210 bands, k·p interpolation between the k-points): 3.2 min on 4 vCPUs (AMD EPYC)."]}}